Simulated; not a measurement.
{"step": "Si2H6* → 2 SiH3*", "covered_by": "I*, 7 in the cell, or 5.6 a nm²", "face": "tetragonal MoSi₂(112)", "about": "Part of a network of reactions for the thermal atomic layer deposition of MoSi2 on itself. The slab was cut from the crystal at rev-vdW-DF2's lattice (a = 3.215, c = 7.867 Å), and is 8.3 Å thick, with its lowest 57% of atoms held and Si outermost. In rev-vdW-DF2 it had the lowest surface energy of 19 endings of 9 low-index faces that aren't polar, each in its smallest cell, at chemical potentials midway between those of the film's equilibria with its two neighbouring solids. In rev-vdW-DF2's tests of this slab with Cl, CO and an adatom, a finer k-mesh than the energies' moved an energy of adsorption by up to 0.02 eV (1.8%), a wider cell (where the site was the same) by 0.03 eV (2.3%), and more held layers by 0.09 eV (7.4%), where the percentages are of those energies' mean size. Its outer atoms shift off their symmetric places, in patterns that lie within 0.02 eV a cell of one another. The film is taken to be this form of the crystal, though it may grow in another, or be amorphous.", "method": "Plane-wave PAW DFT in our DFT code. rev-vdW-DF2 made the structures and vibrations, from starts that learned potentials proposed, and r²SCAN+rVV10, optB88-vdW and RPBE are single points on those structures. optB88-vdW is close kin to rev-vdW-DF2, so their agreement shows little. RPBE has no dispersion, so it binds large fragments too weakly, to the slab and to each other. A star marks what is adsorbed. Energies are electronic, with no zero-point energy unless they say so. PET-MAD ran with D3 dispersion. The slab is Mo24Si60, with its lowest 48 atoms held, in a cell of 1.24 nm² by 27.5 Å, with a dipole correction. Its k-mesh is 2×2 shifted for structures and 3×3 for energies, which are extrapolated from a Gaussian smearing of 0.2 eV. Each energy had a search for lower electronic states. rev-vdW-DF2's also tested for a magnet, and the other methods have spin only where it found one. In a bond or a structure the slab's atoms are marked (s) and the layer's (l), and z is from the slab's highest atom under the layer alone. Atoms count as bonded within 1.22 times the sum of their covalent radii plus 0.1 Å, and hollows of different stacking aren't told apart. Wavenumbers are with the slab held still, so by the reduced mass the stretch of a bond to one of its atoms is too low, by up to about half where that atom is much the lighter. The layer is held still too, so the stretch of a heavy atom's bond to one of its light atoms can be several times too low. The layer's copies are spectators, and whatever the equation names is added to them. Every structure has that same count, which stay whole on the slab but are arranged anew, and its energy is taken against the layer alone, as its own search arranged it, which needn't be the lowest way. What is added can squeeze the spectators into the rest of a small cell, which can cost more than on a wide face at this coverage. Only a metal atom that is added, bare or in a complex, may bond to spectators, and not if one of its ligands is their like. Any other bond to one counts as another species, and so as another step. Whether such a layer would form, or last at a process's temperature, isn't tested here. Each reactant and product is at its lowest found, in a cell of its own with the whole layer. But Si2H6* was sought by landing the free molecule, so a lower form may lie behind a barrier. A path may pass through such a form, and the values still count from the given one.", "the_layer_alone_in_rev-vdW-DF2": {"copies_by_their_bonds": {"I to 1 Si": 6, "I to 1 Mo and 2 Si": 1}, "it_rebuilds_the_face": "It moves atoms of the slab by up to about 1.0 Å."}, "search": "The learned potential PET-MAD began 36 scans and 80 guesses with the bonds half made, tried tops in 144 further arrangements of the spectators, and refined the lowest. Another search began from a low pose of Si2H6* that DFT had relaxed. DFT tried only the lowest few paths, and a lower one may exist. Moves between sites, of the spectators too, are taken to be faster than the step.", "known_errors": ["Against 15 barriers of small molecules on Ru, Rh, Ir and NiAl, derived from measurements (three are those of functionals that match molecular beams, one of them RPBE), the mean absolute error was 0.41 eV (46% of the mean size) in rev-vdW-DF2, 0.50 (55%) in r²SCAN+rVV10, 0.35 (39%) in optB88-vdW and 0.16 (18%) in RPBE. On average rev-vdW-DF2 put the 7 from the gas 0.56 eV (77%) too low, the 5 splittings on the surface 0.29 eV (31%) too low and the 3 recombinations 0.28 eV (22%) too high. In rev-vdW-DF2, 29 differences between them of over 0.2 eV (0.87 on average) were 58% off, and 86% had the right sign. So rev-vdW-DF2 missed our pass mark (0.2 eV and 25%, with differences under 50% off and 85% right in sign). RPBE met it. Trends between faces are barely tested. No measured case had a halogen, a precursor or a large ligand, or was on Mo or a silicide.", "That check is of clean faces. Among spectators only two values were checked, water's binding among O on Ru and CO's barrier to burning among O on Rh (with 0.44 of a layer, against the measured 0.5), and the mean absolute error was 0.18 eV (20% of the mean size) in rev-vdW-DF2, 0.33 (37%) in r²SCAN+rVV10, 0.18 (21%) in optB88-vdW and 0.27 (30%) in RPBE. These are too few for a pass.", "A lower arrangement may exist. A fragment that is no step's reactant has seldom had such a start.", "Of 161 random states and tops on covered faces, a search twice as long from another seed found one lower by over 0.1 eV for 29 (18%), by 1.12 eV at most, and only a higher one for 25. It found one for 1 of the 2 that had none.", "In 14 random cases with no spin in the narrower cells, VASP's r²SCAN+rVV10 gave the saddles' heights over their two ends within 0.008 eV of this program's on average (1.0% of their mean size), and 0.04 eV at worst."], "outcome": "The top is a saddle that was converged on DFT's forces, with a negative curvature along its mode. DFT relaxations from its two sides gave the structures before and after it. Those could stop at 0.05 eV/Å, so either may be a shelf and no true minimum.", "top_above_the_reactants_eV": {"covered": {"rev-vdW-DF2": 1.71, "r²SCAN+rVV10": 1.82, "optB88-vdW": 1.93, "RPBE": 2.86, "range": "1.15 eV, 55% of their mean size (0.22 eV without RPBE)"}, "clean": {"rev-vdW-DF2": 0.57, "r²SCAN+rVV10": 0.52, "optB88-vdW": 0.67, "RPBE": 0.73}}, "top_above_the_free_molecule_eV": {"covered": {"rev-vdW-DF2": 1.37, "r²SCAN+rVV10": 1.45, "optB88-vdW": 1.47, "RPBE": 3.16, "range": "1.79 eV, 96% of their mean size (0.10 eV without RPBE)", "signs": "agree"}, "clean": {"rev-vdW-DF2": 0.18, "r²SCAN+rVV10": 0.14, "optB88-vdW": 0.2, "RPBE": 0.94}}, "top_above_the_products_eV": {"covered": {"rev-vdW-DF2": 1.7, "r²SCAN+rVV10": 1.85, "optB88-vdW": 1.67, "RPBE": 1.65, "range": "0.20 eV, 12% of their mean size (0.18 eV without RPBE)"}, "clean": {"rev-vdW-DF2": 1.86, "r²SCAN+rVV10": 1.97, "optB88-vdW": 1.94, "RPBE": 2.08}}, "reaction_energy_eV": {"covered": {"rev-vdW-DF2": 0.0, "r²SCAN+rVV10": -0.03, "optB88-vdW": 0.26, "RPBE": 1.21, "range": "1.24 eV, 331% of their mean size (0.29 eV without RPBE)", "signs": "too near zero to tell"}, "clean": {"rev-vdW-DF2": -1.29, "r²SCAN+rVV10": -1.45, "optB88-vdW": -1.28, "RPBE": -1.35}}, "rise_of_the_top_from_the_clean_face_eV": {"rev-vdW-DF2": 1.19, "r²SCAN+rVV10": 1.3, "optB88-vdW": 1.27, "RPBE": 2.22, "range": "1.03 eV, 69% of their mean size (0.11 eV without RPBE)", "signs": "agree"}, "rates": {"about": "By transition-state theory, at kT/h over the highest in free energy of the top and the two sides, with no tunnelling, diffusion or count of equivalent paths. Where two fragments meet, a constant is per site, and is to be multiplied by both coverages. The adsorbate's atoms vibrate harmonically on a rigid slab, with imaginary modes and those under 50 cm⁻¹ raised to that, which understates the entropy of what is loosely bound. They leave out the layer's own vibrations and the entropy of its arrangements.", "°C": [200, 300, 400], "forward": {"rev-vdW-DF2_zero_point_change_to_the_top_eV": -0.03, "rev-vdW-DF2_prefactor_over_the_top_at_300_°C_per_s": "9.2e+10", "log10_rate_constant_per_s": {"rev-vdW-DF2": [-6.9, -3.8, -1.6], "r²SCAN+rVV10": [-8.1, -4.8, -2.4], "optB88-vdW": [-9.3, -5.7, -3.3], "RPBE": [-19.1, -13.9, -10.2], "range": [12.2, 10.1, 8.6], "range_without_RPBE": [2.4, 1.9, 1.7]}}, "backward": {"rev-vdW-DF2_zero_point_change_to_the_top_eV": -0.07, "rev-vdW-DF2_prefactor_over_the_top_at_300_°C_per_s": "5.0e+13", "log10_rate_constant_per_s": {"rev-vdW-DF2": [-3.9, -0.7, 1.5], "r²SCAN+rVV10": [-5.4, -2.0, 0.4], "optB88-vdW": [-3.5, -0.4, 1.8], "RPBE": [-3.3, -0.2, 1.9], "range": [2.1, 1.8, 1.5], "range_without_RPBE": [1.9, 1.6, 1.4]}}, "from_the_gas": {"about": "Of an ideal gas that is trapped at every collision, and then either leaves or takes this step, on 15 sites a nm². It assumes a free way to where the path begins, which may be a ready hole in the layer, so the real chance may be orders of magnitude lower.", "collisions_per_site_and_s_at_10_Pa": [10000.0, 9300.0, 8600.0], "log10_chance_per_collision_if_the_way_in_is_free": {"rev-vdW-DF2": [-19.2, -16.5, -14.6], "r²SCAN+rVV10": [-20.0, -17.2, -15.2], "optB88-vdW": [-20.3, -17.4, -15.3], "RPBE": [-38.3, -32.3, -28.0], "range": [19.1, 15.8, 13.4], "range_without_RPBE": [1.1, 0.9, 0.7]}}}, "in_rev-vdW-DF2": {"apart": {"Si2H6*": "it lies clear of the slab", "SiH3*": "Si to 1 Mo and 2 Si; H to 1 Si"}, "along_the_path": {"before": {"eV_against_the_top_on_the_structures_mesh": -1.47, "parting_Si1–Si5_Å": 2.36, "bonded": "it lies clear of the slab"}, "top": {"eV_against_the_top_on_the_structures_mesh": 0.0, "parting_Si1–Si5_Å": 2.65, "bonded": "Si to 1 Si; Si to 2 Si"}, "after": {"eV_against_the_top_on_the_structures_mesh": -0.75, "parting_Si1–Si5_Å": 3.69, "bonded": "Si to 1 Si (×2)"}}, "at_the_top": {"bonds_to_the_slab_Å": {"Si1–Si(s)": [2.56], "Si5–Si(s)": [2.72, 2.78]}, "own_bonds_Å": {"Si1–H2": 1.49, "Si1–H3": 1.49, "Si1–H4": 1.5, "Si1–Si5": 2.65, "Si5–H6": 1.53, "Si5–H7": 1.5, "Si5–H8": 1.5}, "bader_charge_e": 0.02, "bader_charges_e": {"Si1": 1.88, "H2": -0.64, "H3": -0.63, "H4": -0.64, "Si5": 1.91, "H6": -0.64, "H7": -0.62, "H8": -0.61}, "work_function_eV": {"the_layer_alone": 5.22, "with_it": 4.92}, "wavenumbers_cm-1": "108i 100 119 141 166 243 257 303 422 439 470 483 778 786 824 868 885 889 1944 2046 2100 2134 2166 2197", "to_the_nearest_spectators_Å": ["H3–I(l) 2.83", "H2–I(l) 3.08", "Si5–I(l) 3.35"], "structure_Å": "Si1 0.00 0.00 2.07; H2 1.00 -0.90 2.69; H3 -1.10 -0.81 1.47; H4 -0.61 0.89 3.10; Si5 1.64 2.06 1.77; H6 0.55 3.12 1.62; H7 2.88 2.66 1.17; H8 1.81 1.85 3.24; Si(s) 0.67 0.62 -0.33; Si(s) 0.42 2.98 -0.55; I(l) -1.71 -3.54 1.05; I(l) 2.27 -3.68 2.36; I(l) 4.05 -0.23 2.18"}}, "notes": ["In RPBE the reactant lies above the free molecule at this structure, so barriers and rates from that state mean little there."], "notes_on_the_results": {"doubts": ["Si2H6*, with the layer, moves an atom of the slab by about 0.99 Å, so it doesn't simply lie on the face as that was cut.", "SiH3*, with the layer, moves an atom of the slab by about 1.09 Å, so it doesn't simply lie on the face as that was cut.", "The top, with the layer, moves an atom of the slab by about 1.19 Å, so it doesn't simply lie on the face as that was cut."]}, "run_times": ["a search for a fragment's layers with the learned potential PET-MAD (102 atoms): 2,400 s on 16 vCPUs (AMD EPYC).", "anneals by molecular dynamics, and relaxations with a learned potential, and not DFT (91 atoms): 99 s on one shared H100.", "relaxations with a learned potential, and not DFT (91 atoms): 2 s on one shared H100.", "rev-vdW-DF2 relaxation of a slab in our DFT code, 5 runs (91 atoms): 82 to 355 s each on 16 vCPUs (AMD EPYC, Intel Xeon).", "rev-vdW-DF2 single point on a slab in our DFT code, with a search for lower electronic states, 4 runs (91 to 99 atoms): 32 to 546 s each on 16 vCPUs (AMD EPYC, Intel Xeon).", "a search for a fragment's poses with the learned potential PET-MAD (92 atoms): 175 s on 16 vCPUs (AMD EPYC).", "a search for a step's saddles with the learned potential PET-MAD, 3 runs (92 to 99 atoms): 747 to 3,642 s each on 16 vCPUs (AMD EPYC, Intel Xeon).", "a search for a fragment's poses among spectators with the learned potential PET-MAD (99 atoms): 629 s on 16 vCPUs (Intel Xeon).", "rev-vdW-DF2 search for a saddle and its ends in our DFT code, with the learned potential PET-MAD choosing the steps (99 atoms): 1,979 s on 16 vCPUs (Intel Xeon).", "r²SCAN+rVV10 single point on a slab in our DFT code, with a search for lower electronic states, 2 runs (91 to 99 atoms): 152 to 411 s each on 16 vCPUs (AMD EPYC, Intel Xeon).", "optB88-vdW single point on a slab in our DFT code, with a search for lower electronic states, 2 runs (91 to 99 atoms): 68 to 70 s each on 16 vCPUs (AMD EPYC).", "RPBE single point on a slab in our DFT code, with a search for lower electronic states, 2 runs (91 to 99 atoms): 101 to 124 s each on 16 vCPUs (Intel Xeon).", "rev-vdW-DF2 force constants of an adsorbate by finite differences in our DFT code, 2 runs (99 atoms): 316 to 637 s each on 16 vCPUs (AMD EPYC, Intel Xeon)."]}